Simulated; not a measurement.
{"formula": "ZnWO4", "space_group": "P2/c", "property": "an insulator's gap by self-consistent GW, the same whatever the starting functional", "method": {"name": "QSGW, starting from the crystal as relaxed in r²SCAN", "program": "VASP 6.6.1; our DFT code", "as_run": ["QSGW, by VASP on top of our DFT code's G₀W₀, on the structure that r²SCAN relaxed in our DFT code, without spin–orbit coupling or phonons. Starting from HSE06, the levels and orbitals are iterated in both G and the screening."], "by_quantity": ["band gap, least direct gap: QSGW"], "in_general": "Quasiparticle self-consistent GW iterates the levels and orbitals until they reproduce themselves, so it doesn't depend on the starting functional. Its screening lacks the attraction between electrons and holes and is too weak, so its gaps were 0.55 eV wider than measured ones on average over 154 crystals (Großmann and colleagues, 2025). Spin–orbit coupling and phonons, which both narrow gaps, are left out. Our DFT code calculates the first step and VASP the further cycles. Our own scripts extrapolate the first step in plane waves and k-points, add the cycles' change, corrected for their coarse mesh, and interpolate onto denser bands."}, "notes": ["QSGW, by VASP on top of our DFT code's G₀W₀, on the structure that r²SCAN relaxed in our DFT code, without spin–orbit coupling or phonons. Starting from HSE06, the levels and orbitals are iterated in both G and the screening.", "Spin–orbit coupling on W can narrow the gap by tenths of an eV or more where its p or d states form a band edge, above all a degenerate one."], "structure": {"cell": {"a": 4.675, "b": 5.725, "c": 4.912, "beta": 90.57}, "sites": [["Zn", "2e", 0, 0.1797, 0.25], ["W", "2f", 0.5, 0.683, 0.25], ["O", "4g", 0.2438, 0.124, 0.5969], ["O", "4g", 0.2832, 0.394, 0.0635]], "relaxed_in": "r²SCAN", "starting_structure": "a measured one from the Crystallography Open Database"}, "values": {"band_gap_by_QSGW_in_eV": 5.54, "least_direct_gap_by_QSGW_in_eV": 5.64}, "notes_on_the_results": {"notes": ["Band gap by QSGW: 5.54 eV, indirect, from a point near k = (0.24, 0.5, 0.39) to the zone-boundary point k = (0, 0.5, 0). The least direct gap is 5.64 eV, at the zone-boundary point k = (0, 0.5, 0). Other k-points, in another valley or along a flat band, lie so near an edge in energy that whether the gap is direct is too close to tell. Here k is in the reciprocal axes of the conventional cell.", "Between the two edge states HSE06 gives a gap of 4.44 eV, one step of GW from it gives 4.86 and QSGW gives 5.54."], "on_the_method": {"caveats": ["The numerical error is about ±0.11 eV, its largest part from the first step's extrapolations."], "uncertainty_of_the_calculation": {"band gap": "0.11 eV"}}}, "run_times": {"this_calculation": ["Our DFT code, G₀W₀@HSE06 quasiparticle energies with their ground state (12 atoms, 3×3×3 k-mesh, 349 bands, 100 eV screening cutoff): 20 min on 4 vCPUs (Intel Xeon).", "Our DFT code, G₀W₀@HSE06 quasiparticle energies with their ground state (12 atoms, 48 k-points, 349 bands, 100 eV screening cutoff): 6.6 min on 16 vCPUs (Intel Xeon).", "Our DFT code, G₀W₀@r²SCAN quasiparticle energies with their ground state, 4 runs (12 atoms, 4 k-points): from 20 s (349 bands, 100 eV screening cutoff) to 13 min (1,324 bands, 260 eV screening cutoff) on 4 vCPUs (Intel Xeon), summing to 16 min.", "Our DFT code, r²SCAN single point with band energies, 2 runs (12 atoms, 72 k-points): 5 s (bands at 22 k-points) and 16 s (bands at 2 k-points) on 4 vCPUs (Intel Xeon)."]}}